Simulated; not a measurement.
{"title": "Selective deposition: a molecule's loss from a full layer of EtOH [ethanol] on wurtzite CoO(0001) with 5.7 bridging OH per nm² (a model of cobalt's native oxide), by heat", "notation": "A star marks what is bound to the surface. Where an atom or a bond is called the face's, it may be the layer's.", "scope": "Only a few sorts of loss were searched, and “the by-product” is whatever leaves the layer. The molecule's going back as it came isn't among them. A step that takes a proton of the face's was tried only for a molecule with one nearby. No other isomer of what leaves was searched.", "series": [{"series": "Selective deposition: a molecule's loss from a layer of EtOH [ethanol] on each surface, by heat", "what_changes": "the surface"}, {"series": "Selective deposition: a molecule's loss from a layer of each inhibitor on wurtzite CoO(0001) with 5.7 bridging OH per nm² (a model of cobalt's native oxide), by heat", "what_changes": "the inhibitor"}], "method": {"slab": "The slab was cut from the bulk crystal, with 3 bilayers, an OH across each pair of top Co, and H on half of its back's O, so that every Co is Co(II) with four bonds. The whole slab was relaxed, and its lowest bilayer then held. An anneal with a learned potential moved half of the OH to other pairs, which r²SCAN+rVV10 found lower. Its moments are opposed, in the lowest collinear order that a search found, and its lattice is kept hexagonal. It carries a layer of C₂H₅O from EtOH, held by O–Co bonds, in place of some of the face's OH (EtOH + OH* → C₂H₅O* + H₂O), with 8 in the cell, or 5.7 per nm². Learned potentials proposed that packing, and it's full by our own criterion. For each sort of loss up to three molecules were tried, from the half that the potential finds better held (or the nearest pairs, for a disulfide), and the easiest is given. A weaker one may go sooner, and the last ones later. For this record DFT relaxed all but the 40 held atoms of the slab's 168 (Co₄₈C₁₆H₄₈O₅₆), in a periodic cell of 12.74 by 12.74 Å at 120° (1.40 nm²) that is 27.5 Å high.", "dft": "Plane-wave PAW DFT in our DFT code, with a cutoff of 540 eV (around which the plane waves fade out), the Γ point alone, Gaussian smearing of 0.01 eV and a dipole correction. Each gas is one molecule in a box, at the same cutoff. Structures were converged on r²SCAN+rVV10's own forces, to 0.03 eV/Å unless a doubt says otherwise, by our optimiser, in which a learned potential only chooses the next point. Each energy is then a single point with a search for lower electronic states, magnetic ones included. That search keeps the slab's magnetic order. The values in HSE06-D3(BJ), optB88-vdW and rev-vdW-DF2 are such single points on r²SCAN+rVV10's structures, and not those methods' own minima or saddles. ωB97M-V was run only where r²SCAN+rVV10 gives the slab a gap of over 1.2 eV in all the states concerned.", "search_for_reactions": "The sorts of reaction were chosen by rule, from the molecule's groups and the face's sites. Each was searched with the potential PET-MAD (PET-MAD-S 1.6, learned from r²SCAN without spin), with D3(BJ) added, from many conformers at a few sites of each kind, by climbing from half-made bonds and by driving them. DFT followed the likeliest paths of the likeliest sorts, going by their tops and by how firmly their products are held. A product is its own path's, and a lower one may lie at another site. A saddle has a negative curvature in DFT, and was followed down on both sides. No barrier was searched for between the layer and a path's own start. A lower path, or another reaction altogether, may exist.", "warnings": "The optimiser's points go through the program's interface for dynamics, which can warn of a trajectory's energy whenever the search jumps to an unrelated structure. A real change of electronic state at a given structure shows against its single point, and is then listed as a doubt.", "states": "All of these are r²SCAN+rVV10's, unless a key names another method. An atom's number is its place in the cell, and a bonded neighbour is any atom within about 1.3 times the sum of the covalent radii, which at a saddle can be a mere contact. Energies count from the surface before the step, with any arriving gas far away. An imaginary wavenumber is from DFT's curvature along a direction that the optimiser's model gave, so its size is a lower limit. Atoms' moments are Hirshfeld's. A slab's gap and edges are those of the whole thin slab at its k-points, surface states and underside included, so they aren't the material's own. Where a molecule has no bound empty level, its LUMO is a state of its box. The dipole is the whole cell's, and is positive where its positive end is on top. Positions are those of the molecule and the atoms that hold it, with the vacuum along +z."}, "known_errors": ["This method's transition states missed our check against measurements: r²SCAN+rVV10 put 18 of 19, mostly of small molecules on silicon and metals, lower against the gas than experiments do, and was off by 0.38 eV on average (76% of their mean size, or 3.7 decades in a rate at 250 °C), and rev-vdW-DF2 by 0.30 eV (59%). A second check judged r²SCAN+rVV10's mean errors by pass marks that we fixed beforehand. Its measurements are mostly of small molecules, and its desorptions mostly of weakly bound ones, near 200 K. The 55 free-energy barriers to desorption from metals were 22% off, mostly too high, which passes, but is no better than guessing one value for all (rev-vdW-DF2 was 30% off, mostly too low, and misses). Without Au and Ag r²SCAN+rVV10's error is 32%, which would miss. The 31 on bare oxides and graphite were 18% off, which passes (rev-vdW-DF2 was 29% off, and misses). The 20 prefactors of desorption were 1.5 decades off, mostly too high, which only just passes, but is no better than guessing one value for all. The 16 free-energy barriers to a first reaction on metals were 26% off, mostly too low, which misses (rev-vdW-DF2 was 26% off, mostly too low, and misses). The 14 free-energy barriers to a layer's decomposition on metals were 51% off, mostly too high, which misses, and is no better than guessing one value for all (rev-vdW-DF2 was 50% off, and misses). The worst was four times too high, in a perfect layer that left its fragments no free site, and 3 more layers gave no value. The 10 chances that a precursor reacts at a collision were 4.2 decades off, too high in 8, which misses, and is no better than guessing one value for all (rev-vdW-DF2 was 4.0 decades off, too high in 8, and misses). About half of those references are our estimates from the dose that saturates a face, whereas the calculation is for its best site. The 12 chances that H₂ or CH₄ reacts at a collision with a metal were 1.6 decades off, too high in 12, which passes (rev-vdW-DF2 was 1.0 decades off, too high in 10, and passes). The 43 full layers' densities were 27% off, which misses. On metals the outcome was right for 42 of 43 molecules that react on heating, and 18 of 27 that leave whole, which misses. Another 5 of its slowest cases hadn't ended. No rate was checked for a precursor of Mo, Ru or Hf, on a native oxide, or for any precursor on a layer.", "Four cases with cobalt's spin, three of them on its oxide, were repeated in VASP as r²SCAN+rVV10 single points. Of their 14 energies, 12 agree within 0.03 eV (by 1% of their mean size, on average). The other two are 0.4 and 1.1 eV higher in VASP (32% and 24%), which kept another spin in the first, and probably another electronic state in the second. Two repeats on the metal didn't finish.", "Outside the rates, energies are electronic ones, extrapolated to no smearing, with no zero-point, thermal or entropy terms and no spin–orbit coupling. They hold for this slab and coverage, and the slab's size wasn't varied for this case.", "The layer is one small, perfect patch, and its neighbours' rearranging adds noise to every energy. A molecule beside a gap, a step or an earlier loss may go much sooner. One that has made further bonds to the face or to its neighbours, which this layer leaves out, may go much later.", "These are calculated steps on ideal slabs, and no forecast of whether or where a film grows, even where the methods agree. A rule that we built on such steps called 22 of 50 published cases of selective deposition rightly (44%), where always saying “no selectivity” gets 25.", "On the cobalt oxide, rev-vdW-DF2 and optB88-vdW nearly close the slab's gap (to 0.1 and 0.2 eV, against 0.9 in r²SCAN+rVV10 and 2.6 in HSE06-D3(BJ)), so their values there deserve less trust. For two layers' loss by heat they put the products 0.4 to 1.1 eV (18 to 36%) below r²SCAN+rVV10's, where HSE06-D3(BJ) put them 0.3 eV above."], "doubts": ["A real native oxide is disordered, has the metal beneath it, and is closer to Co(OH)₂ and rock-salt CoO, whose Co has six bonds. Wurtzite stands in for those because a rock-salt slab had several orbital states within about 0.1 eV, between which repeated runs differed. No Hubbard U is applied to Co.", "Some of these results are doubtful; see the notes after them."], "reactions": [{"sort": "loss of a β hydrogen", "equation": "C₂H₅O* → C₂H₄O + H*", "reacting_bonds": {"where_the_path's_search_began": "with that hydrogen brought to an O atom bonded to four Co, for the first molecule that was tried", "bonds_to_break": ["C122–H128"], "pairs_that_the_search_drew_together": ["H128–O72"], "bonds_free_to_break_or_stay": ["O123–Co89", "O123–Co92"]}, "outcome": "One saddle was found on the path.", "doubts": ["Some of these results are doubtful; see the notes after them."], "values": [{"quantity": "energy of the highest saddle, from the surface before it", "eV": {"r²SCAN+rVV10": 1.46, "HSE06-D3(BJ)": 1.47, "optB88-vdW": 1.38, "rev-vdW-DF2": 1.45}, "agreement": "The slab's 4 methods with dispersion agree on the sign, and span 0.09 eV, or 6% of r²SCAN+rVV10's value."}, {"quantity": "reaction energy with all the products on the surface, from the surface before it"}, {"quantity": "reaction energy with the by-product in the gas, from the surface before it"}, {"quantity": "desorption energy of the by-product, which includes the surface's relaxation afterwards, with no barrier searched for", "eV": {"r²SCAN+rVV10": 0.93, "HSE06-D3(BJ)": 0.91, "optB88-vdW": 0.74, "rev-vdW-DF2": 0.54}, "agreement": "The slab's 4 methods with dispersion agree on the sign, and span 0.39 eV, or 42% of r²SCAN+rVV10's value."}], "states": [{"state": "the path's start", "is": "a minimum", "energy_eV": 0.37, "lengths_Å": {"C122–H128": 1.1, "H128–O72": 5.11, "O123–Co89": 1.95, "O123–Co92": 4.25}, "other_bonds_since_the_reactants": "Co94–O123 formed"}, {"state": "the saddle", "is": "a saddle", "energy_eV": 1.46, "lengths_Å": {"C122–H128": 2.36, "H128–O72": 2.91, "O123–Co89": 2.02, "O123–Co92": 3.5}, "imaginary_wavenumber_per_cm": 50, "bonded_neighbours_Å": {"O72": "Co92 1.94, Co56 1.94, Co88 2.02, Co87 2.04", "Co89": "O74 1.92, O69 1.92, O73 1.94, O123 2.02", "Co92": "H128 1.62, O72 1.94, O76 1.95, O73 1.97", "C122": "H127 1.10, O123 1.24, C121 1.48", "O123": "C122 1.24, Co89 2.02", "H128": "Co92 1.62"}, "bader_charges_e": {"O72": -1.25, "Co89": 1.27, "Co92": 1.09, "C122": 0.96, "O123": -1.24, "H128": -0.43}, "moments_muB": {"cell": 0.0, "Co87": -2.61, "Co88": 2.6, "Co95": 2.59, "Co85": -2.59}, "gap_eV": {"r²SCAN+rVV10": 0.99, "HSE06-D3(BJ)": 2.63}, "dipole_e_Å": -0.13}, {"state": "the path's end", "is": "a minimum", "energy_eV": 1.32, "lengths_Å": {"C122–H128": 3.26, "H128–O72": 2.99, "O123–Co89": 2.0, "O123–Co92": 3.73}, "bonded_neighbours_Å": {"O72": "Co56 1.95, Co92 1.96, Co88 2.03, Co87 2.04", "Co89": "O69 1.92, O73 1.93, O74 1.93, O123 2.00", "Co92": "H128 1.59, O76 1.95, O72 1.96, O73 1.98", "C122": "H127 1.10, O123 1.23, C121 1.47", "O123": "C122 1.23, Co89 2.00", "H128": "Co92 1.59"}, "bader_charges_e": {"O72": -1.26, "Co89": 1.28, "Co92": 1.07, "C122": 0.98, "O123": -1.22, "H128": -0.45}, "moments_muB": {"cell": 0.0, "Co87": -2.6, "Co95": 2.59, "Co88": 2.59, "Co85": -2.58}, "gap_eV": {"r²SCAN+rVV10": 0.87, "HSE06-D3(BJ)": 2.32}, "dipole_e_Å": -0.08, "other_bonds_since_the_reactants": "Co92–H128 formed"}, {"state": "the surface after the step", "is": "a minimum", "lengths_Å": {"H128–O72": 3.03}, "bonded_neighbours_Å": {"O72": "Co56 1.95, Co92 1.96, Co87 2.04, Co88 2.06", "Co89": "O69 1.84, O73 1.86, O74 1.91", "Co92": "H128 1.59, O76 1.95, O72 1.96, O73 2.01", "H128": "Co92 1.59"}, "bader_charges_e": {"O72": -1.26, "Co89": 1.13, "Co92": 1.05, "H128": -0.43}, "moments_muB": {"cell": 0.0, "Co95": 2.6, "Co88": 2.59, "Co87": -2.59, "Co85": -2.58}, "gap_eV": {"r²SCAN+rVV10": 0.89, "HSE06-D3(BJ)": 2.58}, "band_edges_from_the_vacuum_eV": {"r²SCAN+rVV10": {"highest_filled": -3.73, "lowest_empty": -2.84}, "HSE06-D3(BJ)": {"highest_filled": -4.73, "lowest_empty": -2.16}}, "dipole_e_Å": -0.38, "other_bonds_since_the_reactants": "Co92–H128 formed"}, {"state": "the leaving gas", "is": "a molecule of C₂H₄O", "bonded_neighbours_Å": {"C122": "H127 1.11, O123 1.20, C121 1.50", "O123": "C122 1.20"}, "bader_charges_e": {"C122": 1.09, "O123": -1.17}, "homo_lumo_gap_eV": {"r²SCAN+rVV10": 4.53, "HSE06-D3(BJ)": 5.96}}], "positions_Å": {"the saddle": "Co56 -0.01 9.18 10.39; O69 -1.67 11.92 12.39; O72 -0.06 9.14 12.34; O73 1.66 11.96 12.24; O74 0.04 14.59 12.05; O76 2.95 9.17 12.14; Co87 -0.15 7.26 13.12; Co88 -1.74 10.03 13.04; Co89 0.00 12.81 12.75; Co92 1.47 10.14 12.97; C121 -0.85 11.85 15.91; C122 0.49 12.37 15.56; O123 0.70 13.13 14.61; H124 -0.78 10.90 16.44; H125 -1.51 11.77 15.04; H126 -1.30 12.58 16.59; H127 1.29 12.22 16.30; H128 1.32 10.41 14.55", "the surface after the step": "Co56 -0.01 9.18 10.45; O69 -1.70 11.89 12.34; O72 -0.05 9.16 12.40; O73 1.71 11.97 12.26; O74 0.11 14.48 12.10; O76 2.99 9.13 12.07; Co87 -0.21 7.26 13.14; Co88 -1.78 10.05 13.09; Co89 -0.02 12.63 12.53; Co92 1.56 10.10 12.98; H128 1.77 10.26 14.55"}, "notes_on_the_results": {"doubts": ["Its top has no imaginary vibration among the atoms that were moved, so it's very flat, or needs more of the face to move."]}}, {"sort": "loss of an alkene", "equation": "C₂H₅O* → C₂H₄ + O* + H*", "reacting_bonds": {"where_the_path's_search_began": "with a hydrogen going to an O atom bonded to four Co, for the first molecule that was tried", "bonds_to_form": ["H125–O69"], "bonds_to_break": ["O123–C122", "C121–H125"]}, "outcome": "Two saddles were found on the path.", "doubts": ["Some of these results are doubtful; see the notes after them."], "values": [{"quantity": "energy of the highest saddle, from the surface before it", "eV": {"r²SCAN+rVV10": 1.89, "HSE06-D3(BJ)": 2.21, "optB88-vdW": 1.92, "rev-vdW-DF2": 1.84}, "agreement": "The slab's 4 methods with dispersion agree on the sign, and span 0.37 eV, or 20% of r²SCAN+rVV10's value."}, {"quantity": "reaction energy with all the products on the surface, from the surface before it"}, {"quantity": "reaction energy with the by-product in the gas, from the surface before it"}, {"quantity": "desorption energy of the by-product, which includes the surface's relaxation afterwards, with no barrier searched for", "eV": {"r²SCAN+rVV10": 0.03, "HSE06-D3(BJ)": -0.18, "optB88-vdW": -0.01, "rev-vdW-DF2": -0.07}, "agreement": "The slab's 4 methods with dispersion lie on both sides of zero, and span 0.21 eV."}], "notes": ["Where two minima follow each other on the path, the saddle between them wasn't located. They can differ in conformation or in bonding."], "states": [{"state": "saddle 2", "is": "a saddle", "energy_eV": 1.89, "lengths_Å": {"H125–O69": 0.98, "O123–C122": 2.0, "C121–H125": 3.74}, "angles_deg": {"C121–H125–O69": 79}, "imaginary_wavenumber_per_cm": 259, "bonded_neighbours_Å": {"O69": "H125 0.98, Co53 1.99, Co85 2.05, Co89 2.05", "C121": "H124 1.08, H126 1.09, C122 1.38, Co89 2.13", "C122": "H127 1.08, H128 1.08, C121 1.38", "O123": "Co88 1.89, Co92 1.93", "H125": "O69 0.98"}, "bader_charges_e": {"O69": -1.24, "C121": -0.23, "C122": 0.1, "O123": -1.12, "H125": 0.55}, "moments_muB": {"cell": 0.0, "Co95": 2.59, "Co85": -2.56, "Co82": -2.54, "Co96": -2.53}, "gap_eV": {"r²SCAN+rVV10": 0.97, "HSE06-D3(BJ)": 2.6}, "dipole_e_Å": -0.3, "other_bonds_since_the_reactants": "Co88–O123 and Co89–C121 formed, and O69–Co88 and Co88–O139 parted"}, {"state": "the path's end", "is": "a minimum", "energy_eV": 1.68, "lengths_Å": {"H125–O69": 0.98, "O123–C122": 2.49, "C121–H125": 4.01}, "bonded_neighbours_Å": {"O69": "H125 0.98, Co53 1.99, Co85 2.02, Co89 2.08", "C121": "H124 1.08, H126 1.09, C122 1.35, Co89 2.24", "C122": "H127 1.08, H128 1.08, C121 1.35", "O123": "Co88 1.87, Co92 1.89, Co89 2.08", "H125": "O69 0.98"}, "bader_charges_e": {"O69": -1.24, "C121": -0.17, "C122": -0.04, "O123": -1.18, "H125": 0.56}, "moments_muB": {"cell": 0.0, "Co95": 2.58, "Co85": -2.55, "Co82": -2.54, "Co81": 2.53}, "gap_eV": {"r²SCAN+rVV10": 0.92, "HSE06-D3(BJ)": 2.59}, "dipole_e_Å": -0.27, "other_bonds_since_the_reactants": "Co88–O123 and Co89–C121 formed, and O69–Co88 and Co88–O139 parted"}, {"state": "the surface after the step", "is": "a minimum", "lengths_Å": {"H125–O69": 0.98}, "bonded_neighbours_Å": {"O69": "H125 0.98, Co53 1.96, Co89 2.03, Co85 2.12", "O123": "Co89 1.89, Co88 1.90, Co92 1.95", "H125": "O69 0.98"}, "bader_charges_e": {"O69": -1.23, "O123": -1.19, "H125": 0.55}, "moments_muB": {"cell": 0.0, "Co95": 2.59, "Co85": -2.55, "Co82": -2.55, "Co81": 2.54}, "gap_eV": {"r²SCAN+rVV10": 0.99, "HSE06-D3(BJ)": 2.71}, "band_edges_from_the_vacuum_eV": {"r²SCAN+rVV10": {"highest_filled": -3.74, "lowest_empty": -2.75}, "HSE06-D3(BJ)": {"highest_filled": -4.8, "lowest_empty": -2.1}}, "dipole_e_Å": -0.31, "other_bonds_since_the_reactants": "Co88–O123 formed, and O69–Co88 and Co88–O139 parted"}], "notes_on_the_results": {"doubts": ["The single point of the path's start has a force of 0.30 eV/Å, where the run that made its structure had 0.01."]}}], "rates": {"about": "Rates are by transition-state theory, from each named method's energies on r²SCAN+rVV10's structures, with a value for each temperature. The spread is the range of the methods' logarithms. rev-vdW-DF2 and optB88-vdW are close kin, so their agreement shows little. Gases are ideal, with their translation, rigid rotation, symmetry number and spin. Calculated vibrations are r²SCAN+rVV10's harmonic ones, of the whole molecule and of the surface's light atoms that it engages. A small imaginary one counts as real, and any under 50 cm⁻¹ is raised to that. Estimated vibrations come from a rule of ours, which turns a gas's rigid motions into soft vibrations and is fitted to calculated ones, so their prefactors are only typical ones. On 919 calculated states, most of them outside that fit, it misses the free energy's thermal part by 12% on average (about 13-fold in a rate at 280 °C), and by far more with bulky ligands, so it's shifted to match a like calculated state where there is one. Every site is taken to cover 0.2 nm², to match the calculated one, to ignore its neighbours and to trap each molecule that strikes it while it's empty. Desorption follows from that by detailed balance. “At once” marks a constant over kT/h, about 10¹³ s⁻¹, where this theory fails and no spread is given. A reaction's rate is how fast an unreacted site is converted for good, if that were its only reaction. A layer's group that leaves as a molecule counts as lost only once it's in the gas. Tunnelling, other conformers and a weakly bound molecule's free gliding are left out, so the spread isn't the whole error. These are single steps on an ideal face, and not rates of growth.", "celsius": [150, 250, 350, 450], "reactions": [{"equation": "C₂H₅O* → C₂H₄O + H*", "vibrations": "calculated and estimated", "over_its_transition_state": {"log10_prefactor_per_second_at_250_C": 13.0, "arrhenius_activation_energy_eV_at_250_C": {"r²SCAN+rVV10": 1.36, "rev-vdW-DF2": 1.35, "optB88-vdW": 1.28, "HSE06-D3(BJ)": 1.37}, "log10_rate_constant_per_second": {"r²SCAN+rVV10": [-3.3, -0.2, 1.9, 3.5], "rev-vdW-DF2": [-3.1, -0.1, 2.0, 3.6], "optB88-vdW": [-2.3, 0.6, 2.6, 4.1], "HSE06-D3(BJ)": [-3.4, -0.2, 1.9, 3.4], "spread": [1.1, 0.8, 0.7, 0.7]}}, "log10_reverse_rate_constant_per_second": {"r²SCAN+rVV10": [9.6, 10.0, 10.2, 10.4], "rev-vdW-DF2": [8.8, 9.4, 9.7, 10.0], "optB88-vdW": [8.9, 9.4, 9.8, 10.0], "HSE06-D3(BJ)": [10.3, 10.6, 10.7, 10.9], "spread": [1.5, 1.2, 1.0, 0.9]}, "desorption_of_its_by_product": {"log10_prefactor_per_second_at_250_C": 17.2, "arrhenius_activation_energy_eV_at_250_C": {"r²SCAN+rVV10": 0.82, "optB88-vdW": 0.62, "HSE06-D3(BJ)": 0.79}, "log10_rate_constant_per_second": {"r²SCAN+rVV10": [7.5, 9.4, 10.6, 11.5], "rev-vdW-DF2": [12.2, "at once", "at once", "at once"], "optB88-vdW": [9.8, 11.3, 12.2, 12.9], "HSE06-D3(BJ)": [7.7, 9.6, 10.8, 11.6], "spread": [4.7, null, null, null]}}, "log10_rate_per_site_per_second_if_it_were_the_only_reaction": {"r²SCAN+rVV10": [-5.4, -0.9, 1.8, 3.4], "rev-vdW-DF2": [-3.1, -0.1, 2.0, 3.6], "optB88-vdW": [-2.3, 0.6, 2.6, 4.1], "HSE06-D3(BJ)": [-5.9, -1.3, 1.6, 3.4], "spread": [3.6, 1.9, 1.0, 0.7]}}, {"equation": "C₂H₅O* → C₂H₄ + O* + H*", "vibrations": "calculated and estimated", "over_its_transition_state": {"log10_prefactor_per_second_at_250_C": 13.0, "log10_rate_constant_per_second": {"r²SCAN+rVV10": [-9.0, -4.8, -2.0, 0.1], "rev-vdW-DF2": [-8.4, -4.4, -1.6, 0.5], "optB88-vdW": [-9.4, -5.1, -2.2, -0.1], "HSE06-D3(BJ)": [-12.9, -7.9, -4.6, -2.1], "spread": [4.5, 3.5, 3.0, 2.6]}}, "log10_rate_per_site_per_second_if_it_were_the_only_reaction": {"r²SCAN+rVV10": [-9.0, -4.8, -2.0, 0.1], "rev-vdW-DF2": [-8.4, -4.4, -1.6, 0.5], "optB88-vdW": [-9.4, -5.1, -2.2, -0.1], "HSE06-D3(BJ)": [-12.9, -7.9, -4.6, -2.1], "spread": [4.5, 3.5, 3.0, 2.6]}}]}, "notes_on_the_results": {"doubts": ["The layer is crowded, in that its weakest molecule gains up to 0.3 eV less than a lone one in r²SCAN+rVV10. Any one molecule's loss can relieve that, so a fast loss may only thin the layer."]}, "run_times": ["r²SCAN+rVV10 relaxation in our DFT code, with the learned potential PET-MAD, given Zn for Co, choosing the steps, 5 runs (161 to 168 atoms): 639 to 971 s each on 16 vCPUs (AMD EPYC).", "r²SCAN+rVV10 single point in our DFT code, with a search for lower electronic states, 14 runs (161 to 168 atoms): 471 to 1,040 s each on 16 vCPUs (AMD EPYC, Intel Xeon).", "search for the step's paths with the learned potential PET-MAD and D3(BJ), 2 runs (168 atoms): 3,502 to 5,819 s each on 32 vCPUs (AMD EPYC, Intel Xeon).", "r²SCAN+rVV10 search for saddles and their ends in our DFT code, with the learned potential PET-MAD, given Zn for Co, choosing the steps, 2 runs (168 atoms): 6,830 to 9,112 s each on 16 vCPUs (AMD EPYC).", "r²SCAN+rVV10 relaxation of a molecule in our DFT code, with the learned potential PET-MAD choosing the steps, 2 runs (6 to 7 atoms): 14 to 21 s each on 8 vCPUs (AMD EPYC).", "r²SCAN+rVV10 single point of a molecule in our DFT code, with a search for lower electronic states, 2 runs (6 to 7 atoms): 24 to 26 s each on 8 vCPUs (AMD EPYC).", "rev-vdW-DF2 single point of a molecule in our DFT code, with a search for lower electronic states, 2 runs (6 to 7 atoms): 13 to 16 s each on 8 vCPUs (AMD EPYC).", "optB88-vdW single point of a molecule in our DFT code, with a search for lower electronic states, 2 runs (6 to 7 atoms): 13 to 16 s each on 8 vCPUs (AMD EPYC).", "HSE06-D3(BJ) single point of a molecule in our DFT code, with a search for lower electronic states, 2 runs (6 to 7 atoms): 13 to 17 s each on 8 vCPUs (AMD EPYC).", "rev-vdW-DF2 single point in our DFT code, with a search for lower electronic states (168 atoms): 427 s on 16 vCPUs (Intel Xeon).", "optB88-vdW single point in our DFT code, with a search for lower electronic states (168 atoms): 428 s on 16 vCPUs (AMD EPYC).", "HSE06-D3(BJ) single point in our DFT code, with a search for lower electronic states (168 atoms): 2,300 s on 16 vCPUs (AMD EPYC).", "rev-vdW-DF2 single points on 3 structures in our DFT code, with a search for lower electronic states (168 atoms): 729 s on 16 vCPUs (AMD EPYC).", "optB88-vdW single points on 3 structures in our DFT code, with a search for lower electronic states (168 atoms): 643 s on 16 vCPUs (AMD EPYC).", "HSE06-D3(BJ) single points on 3 structures in our DFT code, with a search for lower electronic states (168 atoms): 9,896 s on 16 vCPUs (Intel Xeon).", "rev-vdW-DF2 single points on 4 structures in our DFT code, with a search for lower electronic states (168 atoms): 1,489 s on 16 vCPUs (AMD EPYC).", "optB88-vdW single points on 4 structures in our DFT code, with a search for lower electronic states (168 atoms): 1,539 s on 16 vCPUs (AMD EPYC).", "HSE06-D3(BJ) single points on 4 structures in our DFT code, with a search for lower electronic states (168 atoms): 6,453 s on 16 vCPUs (AMD EPYC).", "r²SCAN+rVV10 force constants by finite differences in our DFT code, 6 runs (161 to 168 atoms): 597 to 5,633 s each on 16 vCPUs (AMD EPYC, Intel Xeon).", "r²SCAN+rVV10 force constants by finite differences in our DFT code (7 atoms): 266 s on 8 vCPUs (Intel Xeon)."]}